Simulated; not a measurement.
{"formula": "ZnInAlS4", "space_group": "I-4", "property": "lattice thermal conductivity", "of": {"temperature_K": 300}, "method": {"name": "the phonons' Boltzmann equation with three-phonon, four-phonon and isotope scattering, and wave-like tunnelling between branches, on forces from r²SCAN", "program": "The DFT code, phono3py 4.13 and FourPhonon 1.3, with our own scripts for the force constants", "known_error": "In our test of r²SCAN near 300 K on 44 crystals that are bonded in three dimensions, it lay typically 13% above single crystals' measured values and 50% above polycrystals', and one in ten was off by a factor of 2."}, "notes": ["In and Al are ordered here on sites with like surroundings, over which a real sample may mix them at random. The conductivity is the ordered model's. Scattering by disorder is left out, so the disordered alloy's may be several times lower, above all where it mixes unlike masses.", "The conductivity is a mean over directions, for the perfect lattice as it is at 0 K, whether or not that survives to this temperature.", "The force constants were fitted to the forces in 206 randomly displaced supercells, with Born charges found by perturbation theory with r²SCAN.", "The strongest bonds set the cubic forces' share, which says little of a loosely held atom.", "The carriers' medians are weighted by the heat that each mode carries, and that of the free path needn't be the product of the other two. These medians follow whichever modes still carry the heat, so more scattering can raise them.", "Branches are counted from the lowest at each wavevector.", "The phonons' mesh has 1,694 wavevectors, and a listed mode's share of the heat is that of all its equivalent wavevectors together. The modes nearest Γ also stand for the longer waves that the mesh misses, so their shares, and those of the lowest frequencies, depend on the mesh.", "Tunnelling between branches is in the conductivity, and is left out of the shares of the heat and of the medians.", "The grains' walls are taken to scatter every phonon. The values by axis within one grain include tunnelling.", "Wavevectors q are in the reciprocal axes of the conventional cell.", "The remaining notes are on the crystal's structure and ground state.", "The gap in r²SCAN is typically 20 to 30% too narrow, by our tests."], "values": {"conductivity_W_per_m_K": 10, "conductivity_by_axis_W_per_m_K": {"a": 9.7, "b": 9.7, "c": 11}, "isotopically_pure_conductivity_W_per_m_K": 10, "conductivity_in_100_nm_grains_W_per_m_K": 4.2, "conductivity_by_axis_within_one_100_nm_grain_W_per_m_K": {"a": 4.0, "b": 4.0, "c": 4.5}, "frequency_below_which_heat_is_carried_in_100_nm_grains_cm-1": {"50%": 55, "90%": 90}, "percent_of_heat_by_the_lowest_three_branches_in_100_nm_grains": 87, "lattice_thermal_diffusivity_mm2_per_s": 6.3, "isochoric_heat_capacity_MJ_per_m3_K": 1.61, "heat_carriers": {"median_free_path_nm": 150, "median_speed_km_per_s": 2.7, "median_lifetime_ps": 48, "percent_of_heat_capacity_that_carries_half_the_heat": 0.71}, "frequency_below_which_heat_is_carried_cm-1": {"50%": 40, "90%": 72}, "percent_of_heat_by_frequency_cm-1": {"0 to 20": 13, "20 to 30": 18, "30 to 40": 19, "40 to 50": 14, "50 to 60": 12, "60 to 70": 12, "70 to 80": 6, "80 to 90": 2, "over 90": 4}, "percent_of_heat_by_branch": {"1": 33, "2": 32, "3": 29, "4": 2, "5": 1, "6": 1, "7 to 21": 2}, "modes_that_carry_the_most_heat": [{"branch": 3, "at": "q = (1/11, 0, 1/7)", "equivalent_wavevectors": 8, "frequency_cm-1": 35, "speed_km_per_s": 4.7, "lifetime_ps": 100, "percent_of_heat": 4.3}, {"branch": 3, "at": "q = (1/11, 0, 0)", "equivalent_wavevectors": 4, "frequency_cm-1": 23, "speed_km_per_s": 4.1, "lifetime_ps": 200, "percent_of_heat": 4.2}, {"branch": 1, "at": "q = (1/11, 0, 0)", "equivalent_wavevectors": 4, "frequency_cm-1": 15, "speed_km_per_s": 2.8, "lifetime_ps": 320, "percent_of_heat": 3.0}, {"branch": 2, "at": "q = (1/11, 0, 0)", "equivalent_wavevectors": 4, "frequency_cm-1": 17, "speed_km_per_s": 3.1, "lifetime_ps": 250, "percent_of_heat": 2.9}, {"branch": 3, "at": "q = (0, 0, 1/7)", "equivalent_wavevectors": 2, "frequency_cm-1": 20, "speed_km_per_s": 4.3, "lifetime_ps": 310, "percent_of_heat": 2.8}, {"branch": 1, "at": "q = (1/11, 0, 1/7)", "equivalent_wavevectors": 8, "frequency_cm-1": 14, "speed_km_per_s": 2.1, "lifetime_ps": 320, "percent_of_heat": 2.7}, {"branch": 3, "at": "q = (1/11, 1/11, 0)", "equivalent_wavevectors": 4, "frequency_cm-1": 35, "speed_km_per_s": 4.4, "lifetime_ps": 110, "percent_of_heat": 2.1}, {"branch": 2, "at": "q = (1/11, 0, 1/7)", "equivalent_wavevectors": 8, "frequency_cm-1": 24, "speed_km_per_s": 3.2, "lifetime_ps": 100, "percent_of_heat": 2.0}], "heat_capacity_weighted_anharmonic_linewidth_percent_of_frequency": 1.3, "cubic_forces_at_classical_thermal_displacements_percent_of_harmonic": 18, "four_phonon_percent_of_heat_carrying_phonons_scattering": 9, "tunnelling_percent_of_conductivity": 1}, "structure": {"cell": {"a": 5.526, "c": 10.413}, "sites": [["Zn", "2a", 0, 0, 0], ["In", "2b", 0, 0, 0.5], ["Al", "2c", 0, 0.5, 0.25], ["S", "8g", 0.2345, 0.2444, 0.1354]], "relaxed_in": "r²SCAN", "starting_structure": "a calculated one, made by putting other elements into a structure from the Materials Project or the Crystallography Open Database and relaxing it with the learned potential PET-OMat"}, "ground_state": {"method": "r²SCAN", "program": "dft", "energy_above_hull_meV_per_atom": 3, "magnetic_order": "none"}, "notes_on_the_results": {"notes": ["The conductivity would be 10% higher without four-phonon scattering, and 1% lower in the relaxation-time approximation.", "Our own correction for the longest sound waves, which phono3py's mesh samples poorly, gives 13% of the conductivity.", "By the fitted force constants, the lowest optical mode at Γ is 92 cm⁻¹, moving the atoms mostly along c, with 45% of its kinetic energy on Zn, 42% on In and 12% on S; and the lowest mode of the waves that double the cell, at q = (1/2, 0, 1/2), is 54 cm⁻¹, with 47% of its kinetic energy on In, 29% on S and 16% on Zn. A mode can be low because its atoms are heavy, so these shares needn't show which atom is held most loosely.", "A separate calculation of its harmonic spectrum, by frozen waves, found no imaginary mode at its own wavevectors."]}, "run_times": {"this_property": ["Drawing of randomly displaced supercells: 1 s on 4 vCPUs (Intel Xeon).", "r²SCAN single point, 52 runs: from 5 s (35 atoms, 12 k-points) to 13 s (35 atoms, 24 k-points) on 16 vCPUs (AMD EPYC), summing to 7.6 min.", "r²SCAN single point, 158 runs: from 10 s (21 atoms, 12 k-points) to 20 s (35 atoms, 9 k-points) on 4 vCPUs (AMD EPYC), summing to 40 min.", "r²SCAN DFPT permittivity and Born charges with their ground state (7 atoms, 5×5×5 k-mesh, further k-points of its own for the field's response): 10 s on 16 vCPUs (AMD EPYC).", "phono3py and FourPhonon, phonon Boltzmann transport with three-phonon scattering and randomly sampled four-phonon processes, after a fit of force constants to given forces (7 atoms, 1,694 three-phonon q-points): 4.5 min on 16 vCPUs (AMD EPYC).", "Together these used 6.0 vCPU-hours."]}}